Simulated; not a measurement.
{"formula": "ZnCrN2", "space_group": "Pna2_1", "property": "surface energy and work function", "of": {"face": "(0 1 0)", "termination": "ZnCrN2, with ZnCrN2 at 1.58 Å and N at 3.07 Å beneath it as cut"}, "method": {"name": "r²SCAN on a slab", "program": "dft", "known_error": "In our r²SCAN tests on four faces of Fe and Ni, work functions were 0.25 to 1.0 eV too low, and Fe's mean surface energy matched measurement; other magnets' are untested."}, "notes": ["The slab was started in the crystal's magnetic order, and no other was tried at the face.", "The surface stress is rough: in our test on one face of a metal, it went from 0.8 to 1.9 N/m with the mesh and the thickness.", "The moments are sizes, for each element's outermost atoms, however deep those lie. Each is within a sphere whose radius is about 0.4 of its atom's shortest bond, so a change in that bond at the face changes the value by that alone.", "The cut breaks 7.0 Cr–N (1.85 Å) and 7.0 Zn–N (2.02 Å) bonds per nm², for the two new faces together.", "The slab is bare and stoichiometric. A learned potential (PET-OMat) chose its cut and starting positions, from which r²SCAN relaxed it. A reconstruction may have been missed, and no other thickness was tried.", "The remaining notes are on the crystal's structure and ground state.", "r²SCAN can give a metal moments that are too large, or that the real one lacks, and can choose the wrong order."], "caution": "The crystal's structure or ground state is in some doubt; see the notes after the results.", "structure": {"cell": {"a": 5.511, "b": 6.328, "c": 5.162}, "sites": [["Zn", "4a", 0.0891, 0.122, 0], ["Cr", "4a", 0.076, 0.6268, 0.0025], ["N", "4a", 0.0667, 0.612, 0.641], ["N", "4a", 0.1007, 0.1394, 0.6058]], "relaxed_in": "r²SCAN", "starting_structure": "a calculated one from the Materials Project", "slab": {"atoms": 32, "thickness_A": 12.7, "surface_cell": {"a": 5.16, "b": 5.51, "gamma": 90.0}}}, "values": {"surface_energy_J_per_m2": 1.58, "work_function_eV": 4.24, "tensile_surface_stress_averaged_over_directions_N_per_m": -0.1, "outer_atoms_move_out_from_slab_middle_A": {"N": -0.07, "Zn": -0.21, "Cr": -0.06}, "moment_within_spheres_of_topmost_atoms_μB": {"Cr": 1.7}, "their_moment_within_spheres_in_the_crystal_μB": {"Cr": 1.7}}, "ground_state": {"method": "r²SCAN", "program": "dft", "energy_above_hull_meV_per_atom": 57, "magnetic_order": "ferromagnetic"}, "notes_on_the_results": {"notes": ["The remaining notes are on the crystal's structure and ground state.", "The ground state's bands, in r²SCAN, touch or overlap only slightly, and that functional can close a real gap."]}, "run_times": {"this_property": ["The learned potential PET-OMat, first guess at the structure, which DFT may not use (16 atoms): 11 s on 4 vCPUs (Intel Xeon).", "The learned potential PET-OMat, screening and relaxations of candidate slabs, 4 runs: from 62 s (at most 96 atoms, 1 face) to 4.7 min (at most 96 atoms, 12 faces) on 16 vCPUs, summing to 8.9 min.", "r²SCAN relaxation in a fixed cell, 3 runs (32 atoms, spin-polarised, cell with vacuum): from 56 s (42 k-points, 5 steps) to 82 s (42 k-points, 6 steps) on 16 vCPUs, summing to 3.3 min.", "r²SCAN single point, 6 runs (spin-polarised): from 43 s (16 atoms, 1,210 k-points) to 3.6 min (32 atoms, 99 k-points, cell with vacuum) on 16 vCPUs, summing to 13 min.", "r²SCAN single point with band energies (32 atoms, 99 k-points, bands at 29 k-points, spin-polarised, cell with vacuum): 2.8 min on 16 vCPUs (Intel Xeon).", "Together these used 7.5 vCPU-hours.", "These runs were for 3 cuts of its faces together."]}}